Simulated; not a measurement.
{"formula": "Nd2AlVO6", "space_group": "P2_1/c", "property": "effective masses", "method": {"name": "r²SCAN+U without spin–orbit coupling or phonons, as the bare bands' conductivity masses, averaged over each edge's carriers at 300 K", "program": "Our DFT code and BoltzTraP2 26.3.1"}, "notes": ["A carrier's mass is the harmonic mean over directions.", "The distance to the next band is the least at one k-point, among the states within 0.1 eV of the edge.", "Real 4f levels, which are left out, can lie within the gap, and then take the place of a band edge.", "The moments are held in their order, which a real crystal may have lost at 300 K. Another order, even of nearly the same energy, can halve or double a heavy mass.", "Values are capped at 50 mₑ. A heavier mass is only rough, and the interpolation's noise can make it far too light.", "These masses can depend strongly on the U, and with the same U two codes differed by a quarter in one of our tests. Real carriers in such a crystal may hop as small polarons, which are left out.", "Coordinates of k are in the reciprocal axes of the conventional cell.", "The remaining notes are on the crystal's structure and ground state.", "Nd is calculated as trivalent, with its 4f electrons held in the core, so their moment and levels are left out. Its PAW file is pslibrary's, regenerated with an added f projector that was set by agreement with VASP.", "In our tests on oxides, the gap in r²SCAN with a U missed measured ones by 0.5 eV on average, and was about as often too wide as too narrow.", "r²SCAN+U can choose the wrong magnetic order, or give one to a crystal that really has none."], "caution": "Some of these results are doubtful; see the notes after them.", "structure": {"cell": {"a": 5.383, "b": 5.407, "c": 9.443, "beta": 124.67}, "sites": [["Nd", "4e", 0.2422, 0.0359, 0.7498], ["Al", "2a", 0, 0, 0], ["V", "2d", 0.5, 0, 0.5], ["O", "4e", 0.1728, 0.2222, 0.4601], ["O", "4e", 0.2377, 0.7128, 0.4608], ["O", "4e", 0.3134, 0.0139, 0.2394]], "relaxed_in": "r²SCAN+U (U = 1 eV on V)", "starting_structure": "a calculated one from the Alexandria database"}, "values": {"electron_mass_mₑ": 3.6, "electron_masses_by_direction_mₑ": {"along b": 1.7, "along a": 4.0, "normal to the ab plane": "over 50"}, "electron_density_of_states_mass_mₑ": 5.0, "effective_density_of_conduction_states_at_300_K_per_cm3": 2.8e+20, "conduction_bottom_at": "Γ", "distance_to_the_next_conduction_band_of_its_spin_eV": 1.1, "hole_mass_mₑ": 14, "hole_masses_by_direction_mₑ": {"at 3° from a": 10, "along b": 14, "at 3° from the normal to the ab plane": 22}, "hole_density_of_states_mass_mₑ": 9.3, "effective_density_of_valence_states_at_300_K_per_cm3": 7.1e+20, "valence_top_at": "zone-boundary point k = (0, 0, 0.5)", "distance_to_the_next_valence_band_of_its_spin_eV": 0.01}, "ground_state": {"method": "r²SCAN+U", "program": "our DFT code", "energy_above_hull_meV_per_atom": 11, "magnetic_order_without_4f_moments": "antiferromagnetic"}, "notes_on_the_results": {"notes": ["The conduction band comes within 0.02 eV of its bottom at the zone-boundary point k = (0, 0, 0.5) too.", "Electrons, whose edge lies at Γ: 1.71 mₑ along b, 3.96 along a and 490 normal to the ab plane, with a harmonic mean of 3.57. Their band comes within 0.02 eV of that edge at the zone-boundary point k = (0, 0, 0.5), where the gap counts as direct. Their density-of-states mass, with all bands and valleys, is 5.03 mₑ. At the edge's own wavevector, the next band of its spin lies 1.14 eV higher. Among the states within 0.1 eV of the edge, that vertical distance falls to about 1.10 eV.", "The gap of these bands, 1.40 eV, is well under HSE06's, 2.94, but HSE06 can overstate the gaps of such compounds, so either may be the nearer."], "on_the_method": {"known_error": "We have no test on magnets or on bands as narrow as its electrons' and holes', whose masses depend strongly on the functional and the U, and whose real carriers often hop as small polarons."}}, "run_times": {"this_property": ["Our DFT code, r²SCAN+U single point with band energies, 5 runs (20 atoms, 200 k-points, spin-polarised): from 21 s (bands at 263 k-points) to 49 s (bands at 122 k-points) on 16 vCPUs, summing to 2.4 min.", "BoltzTraP2, band interpolation and Boltzmann transport (20 atoms, 6 bands, 644 irreducible k-points): 10 s on 4 vCPUs (AMD EPYC).", "Together these used 39 vCPU-minutes."]}}